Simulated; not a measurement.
{"formula": "ZnMn2O4", "space_group": "I4_1/amd", "property": "the electronic and static permittivities, Born charges and optical vibrations at Γ", "method": {"name": "the dielectric response, starting from the crystal as relaxed in HSEsol", "program": "our DFT code", "run_in": "HSEsol", "as_run": ["Our DFT code calculated the response to a field and the vibrations at Γ by perturbation theory in HSEsol, for the relaxed crystal, in its magnetic order and averaged over that order's domains. The force constants come from a coarser k-mesh than usual, on which soft polar vibrations come out too soft."], "by_quantity": ["birefringence: HSEsol, of the electrons alone, at long wavelengths; in size", "refractive index: HSEsol, of the electrons alone, at long wavelengths"], "in_general": "Perturbation theory gives the electronic permittivity and, except in most magnets, the Born charges. Where it can't take the ground state's functional, another stands in. Harmonic vibrations give the ions' part. Against measurements, r²SCAN's electronic permittivity was typically 5% off (HSE06's 2%), at worst 31% high or 66% low, and the top frequency 3%. Across 120 crystals, r²SCAN's static permittivity was typically 4% off below 20, and 21% above. Our DFT code gives the electrons' response and force constants. A repeat uses VASP. Our own scripts take slopes where runs give only forces or Berry phases, impose symmetry and sum rules, find the modes, and apply Gonze and Lee's formulas."}, "notes": ["Our DFT code calculated the response to a field and the vibrations at Γ by perturbation theory in HSEsol, for the relaxed crystal, in its magnetic order and averaged over that order's domains. The force constants come from a coarser k-mesh than usual, on which soft polar vibrations come out too soft."], "structure": {"origin_choice": 2, "cell": {"a": 5.655, "c": 9.179}, "sites": [["Zn", "4a", 0, 0.75, 0.125], ["Mn", "8d", 0, 0, 0.5], ["O", "16h", 0, 0.0251, 0.2547]], "relaxed_in": "HSEsol", "starting_structure": "a measured one from the Crystallography Open Database"}, "values": {"electronic_permittivity": 4.55, "static_permittivity": 10.7, "refractive_index": 2.133, "birefringence": 0.232, "lowest_optical_vibration_at_Γ_in_cm⁻¹": 133, "highest_vibration_at_Γ_without_the_longitudinal_shift_in_cm⁻¹": 709, "highest_vibration_at_Γ_with_the_longitudinal_shift_in_cm⁻¹": 755}, "notes_on_the_results": {"notes": ["Electronic permittivity ε∞, with the ions held: 4.87 in the plane of a and b and 3.90 along c, with a mean of 4.55. Well below the gap and above the vibrations, the mean gives a refractive index of 2.133, and the birefringence is 0.232, with the lower index for a field along c.", "Born charges in e, as means over directions: Zn +2.36, Mn +3.06 (principal values +2.32, +2.35 and +4.50), O −2.12 (principal values −2.49, −2.16 and −1.71).", "Static permittivity, with the ions free and the cell held: 10.4 in the plane of a and b and 11.4 along c, with a mean of 10.7. Of the 6.19 that the ions add to the mean, 2.27 comes from the vibration at 299 cm⁻¹ (kinetic energy 73% O and 23% Mn), 2.21 from that at 523 cm⁻¹ (67% O and 33% Mn) and 0.54 from that at 262 cm⁻¹ (44% Mn, 40% O and 16% Zn). The lowest vibration that adds 0.1 or more is at 133 cm⁻¹ (71% Mn, 17% O and 12% Zn), and adds 0.10. The polar vibrations' mean frequency, weighted by what each adds and taken over inverse squares, is 315 cm⁻¹.", "Optical vibrations at Γ, without the longitudinal shift, run from 133 to 709 cm⁻¹, and number 39. The lowest one's kinetic energy is 71% Mn, 17% O and 12% Zn, and the highest one's 100% O. With the field that a long polar wave brings, the highest frequency in any direction is 755 cm⁻¹, and that vibration's kinetic energy is 70% O and 28% Mn."]}, "run_times": {"this_calculation": ["Our DFT code, HSEsol DFPT Γ-point phonons with their ground state (14 atoms, 3×3×3 k-mesh, spin-polarised): 24 min on 16 vCPUs (AMD EPYC).", "Our DFT code, HSEsol single point (14 atoms, 4×4×4 k-mesh, spin-polarised): 93 s on 16 vCPUs (AMD EPYC).", "Our DFT code, HSEsol DFPT permittivity and Born charges with their ground state (14 atoms, 4×4×4 k-mesh, spin-polarised): 33 min on 32 vCPUs (Intel Xeon).", "Together these used 24 vCPU-hours."]}}